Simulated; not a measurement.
{"material": "amorphous Si₄₉C₂₃N₁₉H₉ at 2.643 g/cm³", "nominal_atomic_percent": {"C": 23.0, "H": 9.0, "N": 19.0, "Si": 49.0}, "how_its_cells_were_made": "Learned potentials (NEPs) cooled 6 melts of about 107 atoms (starting temperature 3600 to 4000 K) at 8.2 to 35 K/ps, at the stated density. Of several coolings of each, the amorphous one of lowest energy was annealed by the learned potential PET-MAD. The amorphous ones were 1 from NEP89 and 5 from the NEP fitted to PBEsol. VASP, in r²SCAN+rVV10 without spin, then relaxed each glass's atoms at 0 K. Springs hindered gas molecules from forming while it was hot. The density is an input. So fast a quench leaves far more dangling bonds than a real film has, and the composition may really crystallise or unmix.", "cell": "Number 6 of 6. One cell's values scatter about the glass's.", "atoms_in_the_cell": {"C": 25, "H": 10, "N": 20, "Si": 52}, "structure": {"method": "A learned potential's quench, last relaxed in r²SCAN+rVV10 by our DFT code.", "cubic_cell_side_angstrom": 10.882, "positions_angstrom": {"C": [[9.28, 1.47, 6.06], [0.85, 7.76, 3.72], [9.08, 6.04, 8.27], [6.36, 7.76, 4.48], [7.37, 0.53, 1.68], [2.04, 5.38, 1.32], [6.49, 2.04, 10.0], [8.67, 8.59, 2.58], [2.03, 4.91, 4.46], [10.22, 5.7, 2.94], [3.46, 1.1, 8.87], [6.84, 2.32, 4.61], [7.98, 3.55, 1.77], [4.51, 0.41, 0.67], [10.03, 4.94, 0.04], [0.23, 7.75, 0.79], [1.32, 2.93, 10.22], [4.11, 7.11, 5.87], [9.17, 7.33, 5.4], [3.7, 2.64, 5.12], [2.44, 9.41, 7.32], [0.32, 0.52, 8.66], [1.21, 5.92, 9.32], [9.89, 10.11, 0.37], [10.14, 4.46, 5.84]], "H": [[5.79, 5.65, 7.81], [3.43, 1.67, 7.93], [6.67, 10.22, 10.23], [3.36, 4.37, 9.22], [9.6, 0.4, 2.82], [5.13, 9.88, 7.98], [5.87, 10.68, 3.85], [3.8, 1.54, 5.34], [10.74, 3.25, 1.99], [2.18, 8.29, 9.85]], "N": [[3.71, 8.38, 3.04], [7.78, 5.04, 4.23], [1.84, 10.68, 0.01], [0.96, 6.83, 6.66], [9.95, 3.18, 8.39], [9.44, 1.98, 10.82], [5.26, 2.19, 2.73], [5.99, 8.76, 1.27], [4.01, 3.05, 0.27], [2.57, 2.6, 2.31], [10.73, 9.5, 6.27], [2.13, 10.42, 4.22], [5.11, 4.95, 3.97], [2.02, 4.06, 7.21], [10.64, 8.43, 8.84], [8.37, 7.55, 10.74], [6.85, 6.26, 1.92], [8.66, 0.57, 8.65], [7.41, 3.69, 7.25], [0.71, 2.14, 4.34]], "Si": [[6.08, 6.98, 6.19], [7.0, 4.88, 0.86], [0.05, 7.95, 5.46], [10.86, 6.8, 8.29], [4.32, 8.24, 1.42], [8.13, 8.59, 4.4], [3.42, 9.92, 0.0], [4.7, 1.65, 10.16], [2.77, 7.59, 7.11], [9.07, 4.36, 7.45], [0.86, 9.76, 1.15], [2.28, 3.55, 0.87], [9.74, 4.33, 1.75], [7.82, 2.05, 0.61], [7.47, 2.13, 6.34], [3.72, 3.78, 6.61], [4.54, 8.47, 4.58], [10.34, 3.29, 10.11], [8.17, 7.28, 7.08], [6.44, 1.03, 3.25], [3.28, 10.34, 5.62], [9.77, 0.48, 9.99], [9.9, 8.45, 10.5], [9.71, 10.58, 5.27], [3.75, 10.13, 8.51], [5.2, 3.16, 4.16], [2.2, 3.01, 4.02], [2.07, 9.07, 3.1], [5.79, 4.16, 8.09], [3.68, 6.18, 0.5], [6.49, 6.02, 3.63], [6.14, 10.42, 0.72], [0.59, 9.7, 7.84], [8.9, 10.36, 1.9], [1.9, 4.24, 8.93], [2.76, 7.0, 9.38], [9.33, 5.66, 4.61], [1.74, 1.11, 9.69], [5.07, 4.42, 10.58], [8.57, 5.9, 10.16], [7.13, 1.26, 8.53], [9.91, 1.52, 7.77], [1.04, 4.99, 6.07], [0.65, 0.39, 3.77], [3.82, 5.44, 5.08], [1.24, 5.91, 3.12], [4.03, 1.88, 1.69], [7.44, 7.79, 1.36], [8.05, 3.41, 3.67], [0.67, 6.05, 0.2], [10.28, 7.56, 2.45], [10.07, 2.78, 4.92]]}}, "density": {"method": "It's an input.", "g_per_cm3": 2.64}, "pressure": {"method": "The static pressure at that density, in r²SCAN+rVV10 by our DFT code.", "known_error": "It was within 1.5 GPa of VASP's in 19 films. It depends on the quench, and isn't a prediction of a deposited film's stress.", "gpa": -3.7}, "thermal_conductivity": {"method": "Calculated by the harmonic theory of Allen and Feldman, in r²SCAN+rVV10 without spin, by our plane-wave PAW DFT code. That relaxed the cell's atoms again at its volume, to 0.003 eV/Å, and found its force constants by perturbation theory, at 500 eV and the k-point (¼, ¼, ¼). They were interpolated to 4×4×4 wavevectors, with the long-ranged forces of the Born charges. A mode's diffusivity sums its couplings to the others by the heat flux, and we gave that sum's delta function a Gaussian's standard deviation of 1.7 meV, which is four spacings of the lower half of the modes. The modes have Bose–Einstein statistics, and the structure is frozen at every temperature. Anharmonicity, the long free paths of sound waves, any electrons' heat and a film's interfaces are left out.", "known_error": "It failed its check, and can read far too low. For 17 films of silicon nitride, silicon and carbon at room temperature, it gave a median 0.7 of the measured value, and 0.4 to 1.0 for eight in ten. It told them apart no better than one constant does. Hydrogenated silicon came out at a third of the measured value, and a bulk diamond-like carbon at under a tenth. Three carbon films read 0.8 to 1.5 at room temperature, and 0.4 to 0.9 at 100 K.", "cautions": ["Some of these results are doubtful; see the notes after them."], "at_300_k_w_per_m_k": 1.08, "along_x_y_and_z_at_300_k_w_per_m_k": [1.1, 1.01, 1.13], "by_temperature_w_per_m_k": {"100 K": 0.447, "150 K": 0.691, "200 K": 0.866, "250 K": 0.99, "300 K": 1.08, "400 K": 1.19, "500 K": 1.26, "600 K": 1.3}, "notes_on_the_results": {"cautions": ["In this cell, halving or doubling the Gaussian changes the value at 100 K by 21%."]}}, "dielectric_response": {"method": "Perturbation theory in r²SCAN+rVV10 by our DFT code, on a shifted 2×2×2 mesh, with the ions' part from the harmonic modes at Γ. One soft mode can dominate that part in a cell.", "known_error": "These weren't checked against measurements, and defect levels in a quenched cell's gap can inflate them. In 16 cells the electronic constant was a median 7% above that of a method in VASP, and the static one 11%.", "electronic_dielectric_constant": 7.64, "static_dielectric_constant": 11.6, "mean_born_charges_e": {"C": -2.6, "H": -0.41, "N": -2.95, "Si": 2.46}}, "run_times": ["r²SCAN+rVV10 relaxation, perturbation theory with a field and Allen–Feldman sums in our DFT code (107 atoms): 680 s on 16 vCPUs (AMD EPYC)."]}